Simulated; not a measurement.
{"formula": "Rb4La3UTe8", "space_group": "R-3m", "property": "refractive index and optical absorption", "method": {"name": "r²SCAN+rVV10 by independent particles, moved to HSE06's gap, without excitons, local fields, phonons or spin–orbit coupling", "program": "dft", "known_error": "We have no test on magnets, and in our tests on 54 other crystals with direct gaps over 1.2 eV, it missed the refractive index measured below the gap by 3% on average."}, "notes": ["Spin–orbit coupling, which is left out, splits a partly filled f shell, and may change the gap and this spectrum markedly.", "The onsets share the error of HSE06's gap. We have no test on such magnets, and in our tests on four magnetic dioxides of actinides HSE06 missed the measured gap by 0.3 eV on average.", "The remaining notes are on the crystal's structure and ground state.", "A partly filled 5f shell has several states in r²SCAN, and a calculation can end in one that is up to 0.1 eV per atom above the lowest, with another gap and another ranking of the magnetic orders.", "The ground state's moments on uranium are the spins alone, without the orbital moments that spin–orbit coupling brings. The real moments on uranium, and their order, may be quite different, or they may vanish.", "With moments on an open 5f shell, the gap in r²SCAN+rVV10 was typically one to two thirds of HSE06's in our tests, both without spin–orbit coupling, which may narrow them.", "With spin–orbit coupling a gap in r²SCAN+rVV10 is usually too narrow, so it needn't be nearer the real one than the gap without.", "r²SCAN+rVV10 can choose the wrong magnetic order, or give one to a crystal that really has none."], "caution": "Some of these results are doubtful; see the notes after them.", "structure": {"cell": {"a": 9.384, "c": 25.26}, "sites": [["Rb", "3a", 0, 0, 0], ["Rb", "9e", 0.5, 0, 0], ["La", "9d", 0.5, 0, 0.5], ["U", "3b", 0, 0, 0.5], ["Te", "6c", 0, 0, 0.2369], ["Te", "18h", 0.1649, 0.8351, 0.5697]], "relaxed_in": "r²SCAN+rVV10", "starting_structure": "a calculated one from the Alexandria database"}, "values": {"refractive_index_at_long_wavelengths": 2.36, "electronic_permittivity": 5.59, "refractive_index_at_589_nm": 2.39, "refractive_index_at_589_nm_by_polarisation": {"across c": 2.42, "along c": 2.33}, "birefringence_at_long_wavelengths": 0.166, "birefringence_at_589_nm": 0.085, "abbe_number": null, "onset_of_direct_absorption_at_1_per_μm_eV": 1.46, "onset_above_band_gap_eV": 0.05, "onset_of_direct_absorption_at_10_per_μm_eV": 3.41, "direct_absorption_at_589_nm_per_μm": 2.1, "efficiency_of_an_ideal_solar_cell_0.5_μm_thick_by_direct_absorption_percent": 26.3}, "ground_state": {"method": "r²SCAN+rVV10", "program": "dft", "energy_above_hull_meV_per_atom": 0, "magnetic_order": "ferromagnetic", "kind_of_order_is_decided_in_this_method": false}, "notes_on_the_results": {"notes": ["Every transition is moved up by 0.89 eV, which makes the least direct gap 1.40 eV, as in HSE06. That is also its band gap. The calculated cell is nearly 4 copies of a smaller one, whose bands it folds together, so the least direct gap here may be an indirect gap of that smaller cell.", "The transition across r²SCAN+rVV10's least direct gap, at Γ in this cell's folded zone, is weak: its Kane energy 2|p|²/m is 0.14 eV, as a mean over polarisations (0.20 across c and 0.00 along c). That is summed over the 3 transitions within about 0.03 eV of the lowest. The first transition at that point whose mean Kane energy is 1 eV or more lies 1.88 eV higher.", "Some polarisation reaches 1 per μm at 1.45 eV, and at 1.53 eV all of them do, a spread of 0.09 eV. By axis, it is first reached at 1.45 eV across c and 1.53 eV along c.", "Up to 8 eV, the mean ε₂, smoothed by 0.1 eV, has peaks of 0.93 at 1.8 eV, 7.6 at 3.8 eV, 6.5 at 4.3 eV and 8.5 at 6.3 eV.", "Light of 589 nm lies above the direct gap, so the index there is the real part of a complex one, which we haven't tested and which can change fast with the wavelength. The mean index rises by 0.1088 from 656 to 486 nm, for an Abbe number of 12.8, which doesn't count, since the crystal absorbs at or near those wavelengths.", "Sunlight (AM1.5G) offers 32.7 mA/cm² above the band gap of 1.40 eV, of which a film 500 nm thick on a mirror, with no reflection at its front, absorbs 25.9. With only the radiative loss of a perfect absorber with that gap, a film's efficiency would be 26.3%. That is as uncertain as the absorption near the edge.", "The shift exceeds the gap that it corrects, so the strength of the absorption near the edge is uncertain. Where that absorption is strong, the index is uncertain too, even at long wavelengths. In a magnet one shift for all transitions is crude, and those within an ion's own shell, which colour many such crystals, are missing. With uranium, spin–orbit coupling could lower the edge by anything from almost nothing to about 1.2 eV, and no value from this spectrum is corrected for that. If p, d or f levels of uranium and Te form a band edge, spin–orbit coupling mixes them, which can brighten a weak or forbidden transition, though not one that parity forbids, and can shrink the spread between polarisations. r²SCAN+rVV10 misplaces the f levels of La and uranium, so the transitions from or to them are unreliable.", "The remaining notes are on the crystal's structure and ground state.", "The magnetic order is undecided, since the lowest states are too close to rank with confidence.", "The gap depends on the order: in r²SCAN+rVV10 and on the same k-points, another state, with opposed spins and no net moment, has a gap that is 0.05 eV wider."]}, "run_times": {"this_property": ["HSE06 single point with band energies (16 atoms, 16 k-points, bands at 2 k-points, spin-polarised): 5.5 min on 16 vCPUs (AMD EPYC).", "HSE06 single point with band energies (16 atoms, 16 k-points, bands at 2 k-points, spin-polarised): 6.0 min on 32 vCPUs (Intel Xeon).", "PBEsol+U single point, 2 runs (16 atoms, 9 k-points, spin-polarised): 32 to 80 s each on 4 vCPUs (Intel Xeon).", "PBEsol+U search for the lowest filling of the orbitals (16 atoms, 9 k-points, spin-polarised, light settings): 14 min on 4 vCPUs (Intel Xeon).", "r²SCAN+rVV10 single point with independent-particle optics, 2 runs (16 atoms, 4×4×4 k-mesh, spin-polarised): 8.1 min (1 k-point for the optics, 77 empty bands) and 86 min (155 empty bands, k·p interpolation between the k-points) on 16 vCPUs (Intel Xeon).", "Together these used 31 vCPU-hours."]}}